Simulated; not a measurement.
{"formula": "Ho2O2S", "space_group": "P-3m1", "property": "Seebeck coefficient against doping and temperature", "of": {"carriers": "holes"}, "method": {"name": "Boltzmann equation at a constant relaxation time, on r²SCAN's bands with spin–orbit coupling", "program": "VASP 6.6.1 and BoltzTraP2 26.3.1", "known_error": "In our only tests with gaps over 1 eV in r²SCAN, on three oxides and TiCoSb, whose gaps reach 2.2 eV, it fell short of all 14 measured coefficients, typically by a third."}, "notes": ["The bands are VASP's, with its own PAW files, since our DFT code can't give spin–orbit coupling with the PAW files that we made to hold 4f in the core. So their gap without the coupling can differ from the ground state's.", "BoltzTraP2 interpolated the bands from 129 k-points that symmetry leaves distinct, and misses further points near the edges by about 1 meV.", "Each mass is that of one parabolic band with as many holes and the same conductivity or Seebeck coefficient.", "The values without an axis are for grains of all orientations side by side.", "While one sign of carrier conducts, the coefficient depends on how the relaxation time changes with energy, and not on its length. The second set of values has scattering in proportion to the density of states, which in doped crystals missed measurements by more, nearly always falling short, and sometimes had the wrong sign.", "Doping only moves the Fermi level in the static crystal's bands, which is crude at 10²¹ per cm³. Phonon drag and polarons are left out, and whether the crystal can be so doped or so heated isn't calculated.", "The remaining notes are on the crystal's structure and ground state.", "Ho is calculated as trivalent, with its 4f electrons held in the core, so their moment and levels are left out. Its PAW file is pslibrary's, regenerated with an added f projector that was set by agreement with VASP.", "The gap in r²SCAN is usually too narrow, but the 4f levels that are left out, above all Pr's and Tb's, can really lie inside a wide gap, and make the real one narrower still."], "caution": "The crystal's structure or ground state is in some doubt; see the notes after the results.", "values": {"net_doping_per_cm3": [1e+18, 1e+19, 1e+20, 1e+21], "seebeck_coefficient_microvolt_per_K": {"300 K": [562, 367, 190, 66], "600 K": [674, 476, 283, 112], "900 K": [726, 528, 332, 147]}, "seebeck_coefficient_with_scattering_by_density_of_states_microvolt_per_K": {"300 K": [481, 286, 121, 45], "600 K": [598, 401, 215, 80], "900 K": [664, 466, 273, 108]}, "seebeck_coefficient_by_axis_microvolt_per_K": {"a": {"300 K": [564, 368, 191, 67], "600 K": [675, 477, 284, 113], "900 K": [727, 529, 332, 146]}, "c": {"300 K": [540, 344, 166, 50], "600 K": [645, 448, 256, 103], "900 K": [714, 516, 322, 159]}}, "conductivity_over_relaxation_time_1e18_per_ohm_m_s": {"300 K": [0.024, 0.24, 2.3, 22], "600 K": [0.022, 0.22, 2.2, 21], "900 K": [0.021, 0.21, 2.1, 20]}, "conductivity_over_relaxation_time_by_axis_1e18_per_ohm_m_s": {"a": {"300 K": [0.034, 0.34, 3.3, 31], "600 K": [0.032, 0.32, 3.2, 30], "900 K": [0.03, 0.3, 3.0, 28]}, "c": {"300 K": [0.0045, 0.045, 0.4, 2.5], "600 K": [0.0034, 0.034, 0.32, 2.4], "900 K": [0.0029, 0.029, 0.28, 2.4]}}, "fermi_level_below_the_valence_band_top_eV": {"300 K": [-0.1, -0.04, 0.04, 0.18], "600 K": [-0.26, -0.14, -0.02, 0.17], "900 K": [-0.45, -0.27, -0.09, 0.14]}, "conductivity_mass_in_electron_masses": {"300 K": [1.2, 1.2, 1.2, 1.3], "600 K": [1.3, 1.3, 1.3, 1.4], "900 K": [1.3, 1.3, 1.3, 1.4]}, "seebeck_mass_in_electron_masses": {"300 K": [1.7, 1.7, 1.9, 2.3], "600 K": [2.0, 2.0, 2.1, 2.1], "900 K": [2.0, 2.0, 2.0, 2.0]}, "highest_power_factor_over_relaxation_time_1e10_W_per_m_K2_s": {"300 K": 11, "600 K": 28, "900 K": 43}, "doping_at_that_power_factor_per_cm3": {"300 K": 5e+20, "600 K": 6e+20, "900 K": 8e+20}, "seebeck_coefficient_at_that_power_factor_microvolt_per_K": {"300 K": 97, "600 K": 147, "900 K": 161}, "with_a_coefficient_of_at_least_100_microvolt_per_K": {"highest_power_factor_over_relaxation_time_1e10_W_per_m_K2_s": {"300 K": 11}, "doping_at_that_power_factor_per_cm3": {"300 K": 5e+20}, "seebeck_coefficient_at_that_power_factor_microvolt_per_K": {"300 K": 101}}, "gap_of_these_bands_eV": 3.35}, "structure": {"cell": {"a": 3.761, "c": 6.551}, "sites": [["Ho", "2d", "1/3", "2/3", 0.2834], ["O", "2d", "1/3", "2/3", 0.6289], ["S", "1a", 0, 0, 0]], "relaxed_in": "r²SCAN", "starting_structure": "a calculated one from the Materials Project"}, "ground_state": {"method": "r²SCAN", "program": "our DFT code", "energy_above_hull_meV_per_atom": 0, "magnetic_order_without_4f_moments": "none"}, "notes_on_the_results": {"notes": ["The bands have a gap of 3.35 eV, against a gap of 3.42 eV without spin–orbit coupling. The 4f electrons of Ho are held in the core. That leaves out their moments, which would scatter the carriers, and their levels, which may lie in the gap and trap them.", "Within 0.3 eV of their top, the valence bands have maxima at A (one valley) and at A (one valley, 0.11 eV lower). Valleys with a barrier of under 15 meV between them count as one.", "The highest power factor is sought among the dopings of 10¹⁷ to 10²¹ per cm³ that give the coefficient the carriers' own sign, and leave the Fermi level within 0.5 eV of the gap. At 300 K its coefficient is under 100 μV/K in size, so the carriers' own conduction of heat would leave a poor thermoelectric.", "The remaining notes are on the crystal's structure and ground state.", "Learned potentials relaxed some other structures of this formula and put them higher, and DFT didn't calculate them, so one may still be lower."]}, "run_times": {"this_property": ["VASP, r²SCAN single point, 2 runs (5 atoms): 21 s (75 k-points, light settings) and 43 s (288 k-points) on 4 vCPUs (AMD EPYC).", "VASP, r²SCAN single point with band energies (5 atoms, 144 k-points, bands at 164 k-points): 99 s on 4 vCPUs (Intel Xeon).", "VASP, r²SCAN+SOC single point with band energies, 2 runs (5 atoms, 144 k-points): 9.6 min (bands at 69 k-points) and 11 min (bands at 96 k-points) on 4 vCPUs (AMD EPYC).", "BoltzTraP2, band interpolation and Boltzmann transport (5 atoms, 4 bands, 129 irreducible k-points): 5 s on 4 vCPUs (AMD EPYC).", "BoltzTraP2, band interpolation and search for valleys (5 atoms, 4 bands, 129 irreducible k-points): 3 s on 4 vCPUs (AMD EPYC).", "Together these used 93 vCPU-minutes."]}}